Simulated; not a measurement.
{"material": "amorphous SiO₂/largely crystalline HfO₂ with an oxide layer of 75% Mo and 25% Gd", "family": "dipole layers between amorphous silica and largely crystalline hafnia", "design": {"dopant": "Mo", "codopant": "Gd", "share": 25}, "added_cations_1e14_per_cm2": {"Gd": 1.81, "Mo": 5.44}, "method": "Learned potentials made this structure. NEP89 quenched the two films, and PET-MAD relaxed them, and then, with every mass set to 25 u, melted the middle of the stack at 5000 K, held it at 3200 K for 4.5 ps, cooled it to 1400 K in 9 ps and then to 100 K, and relaxed it. r²SCAN in VASP at 420 eV (PAW, Γ point, dipole correction) then relaxed it for up to 12 steps, towards 0.12 eV/Å. Atoms tagged 0 stayed where the potentials put them, and those tagged 2 moved as one body. A threshold shift is the vacuum step of a blank, which is the same stack with a layer of HfO₂, less this stack's. The learned potential is poor for open 4f shells, so it melted Y in place of Gd, and only the DFT relaxation tells the two apart. There Gd is trivalent, with its 4f electrons held in the core, so their levels are left out of the gap. Our DFT code has no PAW file of Eu, Gd or Yb with 4f in the core, so VASP calculated these cells. The undoped ones are our DFT code's.", "check_against_measurements": "This method missed its check: for six elements, differences between mean shifts were 0.32 V off, where 0.25 was allowed and predicting no change gives 0.44. That supports a large change's direction, and not its size. The other quantities are unchecked. Measured with Gd alone, in other stacks: about −0.35 V from a cap of unknown dose, though +0.11 V without the gate's silicon overlayer (Caraveo-Frescas et al., Applied Physics Letters, 2012). No measured shift was compared for Mo.", "limits": "There is no silicon channel, gate metal or fixed charge, and the layer was put at the interface by hand. The potentials have no explicit long-range electrostatics. PET-MAD's energies favour large dipoles more than r²SCAN's do, so it probably exaggerates differences between layers. The slab's free faces can set its gap. The melt's height is fixed by an assumed volume for each oxide, which the added thickness mostly repeats.", "note": "This is one small glass. Its step scatters from glass to glass by 0.6 to 1.2 V, depending on the layer, so only the mean of many is a prediction. A state's shares are of its weight inside VASP's PAW spheres, and another division would give other shares.", "zero_of_the_shifts": "The blank only adds HfO₂ to HfO₂, which should shift nothing, yet its vacuum step lies 0.26 ± 0.05 V from that of the stack with no layer, for an unknown cause. So the zero of these shifts is unsure by about that much, and those from the blank were mostly more negative than the measured ones.", "threshold_shift_of_all_cells_V": {"mean": -0.372, "standard_error": 0.076, "cells": 127, "mean_from_the_stack_with_no_layer": -0.111}, "left_out_of_the_mean_because": "the gap was under 0.2 eV", "r2SCAN": {"vacuum_step_hafnia_less_silica_eV": -3.094, "slab_gap_eV": 0.027, "highest_filled_state_shares": {"O": 0.98, "Si": 0.02, "Hf": 0.0, "Mo": 0.0, "Gd": 0.0}, "lowest_empty_state_shares": {"O": 0.25, "Si": 0.0, "Hf": 0.02, "Mo": 0.72, "Gd": 0.0}, "threshold_shift_V": 2.039, "largest_force_left_eV_per_angstrom": 1.025, "dopants": {"Gd": {"effective_coordination_number": 4.57, "oxygen_bond_angstrom": 2.235, "share_of_its_oxygens_on_Si": 0.27, "share_of_its_oxygens_on_Hf": 0.45}, "Mo": {"effective_coordination_number": 4.09, "oxygen_bond_angstrom": 1.806, "share_of_its_oxygens_on_Si": 0.04, "share_of_its_oxygens_on_Hf": 0.56}}, "Si_O_Si_bridges": 47, "oxygens_on_one_Si": 3, "O_O_bonds": 0}, "structure_from_the_learned_potentials": {"cell_angstrom": [10.5, 10.5, 31.0], "elements": "O Si O O O Si Si Si Si O O Si O O Si O O Si O O O Si O O O O O Si Si Si O O O O O Si O Si O Si O O O Si Si O O O Si Si O O Si O Si O O O O O O Si O O Si O O O O O O Si Hf O O Hf O Hf O Hf O O Hf O Hf O O O O O Hf Hf Hf O O Hf O O O Hf O Hf O Hf O O O O Hf Hf Hf Hf O Hf O O O Hf O O O O O Hf O Hf O O O O Hf O O O O Hf O O O O O Hf O O O Mo O O O O O O Mo O O Mo O O O Gd O Mo Gd Mo O O O O O Mo O O O", "tags": "00010110100001111010110111100011010001011100000110011110100001100101011122221121112222111111222122112222111122111222211221212211111221112122221111111111111111111111111111111", "positions_angstrom": [[9.705, 2.914, 5.513], [5.353, 4.503, 6.924], [2.316, 9.972, 6.038], [6.255, 3.696, 10.79], [0.91, 6.389, 7.854], [9.236, 6.042, 12.054], [5.552, 0.049, 11.842], [0.956, 6.766, 6.254], [1.559, 7.078, 11.875], [6.154, 0.969, 8.12], [7.594, 1.298, 5.951], [10.492, 2.656, 8.664], [0.578, 3.699, 7.568], [7.972, 8.625, 10.414], [4.998, 2.709, 11.1], [1.518, 7.246, 10.253], [2.222, 8.369, 12.522], [9.18, 1.547, 6.29], [5.227, 10.03, 10.28], [6.654, 5.392, 6.545], [1.304, 3.404, 11.781], [2.417, 9.92, 12.074], [1.204, 1.643, 9.041], [3.887, 10.372, 12.353], [9.198, 8.958, 19.47], [5.459, 1.674, 12.212], [9.436, 4.455, 12.322], [7.882, 5.614, 7.55], [3.874, 9.891, 6.574], [2.011, 6.292, 9.039], [0.079, 6.859, 12.498], [6.429, 6.33, 10.171], [5.508, 2.968, 6.407], [2.437, 5.76, 12.211], [10.183, 0.298, 5.94], [0.75, 9.684, 6.503], [4.953, 0.424, 5.872], [7.828, 7.144, 9.84], [9.308, 1.839, 7.888], [2.466, 4.414, 11.307], [1.949, 10.103, 10.517], [3.854, 3.717, 11.598], [0.666, 5.363, 5.431], [6.073, 1.426, 6.554], [3.725, 6.947, 6.737], [9.153, 5.271, 6.706], [5.13, 4.514, 8.545], [2.241, 4.834, 9.734], [10.21, 3.248, 11.598], [10.303, 4.247, 6.247], [4.221, 5.457, 6.279], [9.884, 3.268, 10.016], [0.835, 0.093, 9.478], [9.846, 0.018, 10.163], [6.328, 4.783, 9.635], [3.804, 10.355, 8.139], [9.774, 1.876, 12.321], [2.442, 7.147, 5.801], [4.506, 8.368, 6.5], [0.769, 9.697, 8.137], [0.193, 8.203, 6.038], [8.508, 10.051, 10.971], [9.185, 9.796, 12.549], [7.91, 7.113, 8.201], [4.909, 0.551, 9.088], [3.515, 7.432, 17.506], [7.689, 4.542, 8.771], [4.429, 1.951, 9.774], [3.37, 6.848, 8.333], [7.29, 0.514, 11.166], [9.064, 6.286, 10.452], [10.213, 0.51, 13.04], [0.887, 6.526, 25.13], [0.878, 2.524, 23.562], [0.887, 5.049, 23.746], [4.385, 1.272, 25.142], [9.86, 9.935, 17.296], [0.033, 1.129, 21.778], [2.636, 5.376, 25.562], [0.884, 4.605, 21.074], [0.84, 0.094, 20.122], [3.633, 9.298, 15.39], [6.134, 3.936, 24.036], [6.137, 0.124, 25.569], [0.883, 1.269, 25.142], [7.883, 10.303, 23.748], [6.162, 3.758, 21.993], [6.925, 10.127, 19.469], [5.016, 2.167, 16.936], [4.124, 2.919, 14.338], [7.826, 3.164, 21.074], [4.371, 3.161, 21.229], [7.885, 6.525, 25.133], [4.381, 7.773, 23.555], [0.885, 10.304, 23.741], [7.842, 9.338, 17.807], [2.634, 2.566, 25.517], [7.88, 2.526, 23.557], [2.706, 4.172, 21.964], [4.34, 9.941, 21.081], [6.137, 7.815, 25.51], [7.884, 1.274, 25.141], [4.386, 10.3, 23.754], [2.635, 3.934, 24.041], [9.657, 3.664, 21.883], [2.868, 8.845, 21.813], [1.022, 2.51, 20.618], [4.793, 7.87, 20.382], [6.134, 9.187, 24.038], [9.634, 9.19, 24.027], [5.803, 1.073, 18.461], [2.341, 1.493, 19.365], [6.066, 2.326, 19.986], [4.385, 6.52, 25.137], [2.628, 7.818, 25.508], [9.627, 2.57, 25.518], [7.88, 7.775, 23.548], [9.333, 6.728, 19.766], [8.86, 2.664, 19.132], [9.636, 5.38, 25.56], [4.384, 5.049, 23.747], [2.242, 6.112, 20.321], [9.635, 7.821, 25.498], [3.572, 6.857, 21.574], [4.381, 2.522, 23.557], [2.633, 9.186, 24.033], [10.277, 6.266, 21.304], [1.944, 10.293, 17.934], [5.658, 5.676, 18.01], [6.1, 9.696, 21.954], [7.978, 9.578, 21.166], [9.636, 0.126, 25.558], [6.135, 5.374, 25.561], [0.946, 2.471, 18.01], [5.764, 7.358, 15.605], [6.313, 6.4, 19.815], [2.63, 0.124, 25.561], [6.159, 9.487, 12.904], [7.884, 5.053, 23.745], [0.887, 7.775, 23.544], [6.132, 2.566, 25.512], [9.633, 3.938, 24.041], [3.418, 1.309, 21.265], [9.786, 9.658, 21.997], [3.413, 3.224, 19.354], [7.182, 5.854, 16.636], [1.271, 0.223, 12.942], [0.013, 4.882, 19.004], [0.657, 7.712, 18.604], [7.202, 1.782, 14.698], [7.899, 9.73, 15.689], [5.732, 9.556, 17.348], [8.36, 1.062, 15.65], [7.981, 6.608, 12.835], [4.741, 5.35, 20.589], [4.699, 3.523, 15.771], [7.678, 7.56, 20.774], [9.857, 0.721, 14.636], [3.386, 4.466, 16.488], [7.52, 8.35, 13.851], [6.228, 4.609, 15.569], [4.57, 8.41, 16.456], [3.453, 5.408, 18.519], [9.908, 3.359, 17.973], [9.316, 2.663, 16.398], [7.614, 0.984, 17.429], [4.113, 0.234, 19.193], [7.848, 5.088, 20.09], [8.628, 1.221, 21.207], [0.52, 9.466, 18.567], [7.556, 7.286, 18.132], [8.382, 4.794, 17.367], [8.215, 6.775, 15.619]]}, "structure_after_r2SCAN": {"cell_angstrom": [10.5, 10.5, 31.0], "elements": "O Si O O O Si Si Si Si O O Si O O Si O O Si O O O Si O O O O O Si Si Si O O O O O Si O Si O Si O O O Si Si O O O Si Si O O Si O Si O O O O O O Si O O Si O O O O O O Si Hf O O Hf O Hf O Hf O O Hf O Hf O O O O O Hf Hf Hf O O Hf O O O Hf O Hf O Hf O O O O Hf Hf Hf Hf O Hf O O O Hf O O O O O Hf O Hf O O O O Hf O O O O Hf O O O O O Hf O O O Mo O O O O O O Mo O O Mo O O O Gd O Mo Gd Mo O O O O O Mo O O O", "tags": "00010110100001111010110111100011010001011100000110011110100001100101011122221121112222111111222122112222111122111222211221212211111221112122221111111111111111111111111111111", "positions_angstrom": [[9.705, 2.914, 5.513], [5.353, 4.503, 6.924], [2.316, 9.972, 6.038], [6.239, 3.703, 10.799], [0.91, 6.389, 7.854], [9.212, 6.023, 12.072], [5.555, 0.051, 11.854], [0.956, 6.766, 6.254], [1.537, 7.076, 11.872], [6.154, 0.969, 8.12], [7.594, 1.298, 5.951], [10.492, 2.656, 8.664], [0.578, 3.699, 7.568], [7.977, 8.607, 10.449], [4.995, 2.707, 11.114], [1.506, 7.244, 10.256], [2.189, 8.364, 12.542], [9.18, 1.547, 6.29], [5.262, 10.032, 10.286], [6.654, 5.392, 6.545], [1.3, 3.405, 11.801], [2.408, 9.904, 12.077], [1.204, 1.643, 9.041], [3.885, 10.348, 12.328], [9.176, 8.971, 19.632], [5.461, 1.67, 12.228], [9.423, 4.438, 12.338], [7.882, 5.614, 7.55], [3.874, 9.891, 6.574], [2.011, 6.292, 9.039], [0.057, 6.851, 12.5], [6.422, 6.329, 10.173], [5.508, 2.968, 6.407], [2.426, 5.764, 12.211], [10.183, 0.298, 5.94], [0.75, 9.684, 6.503], [4.953, 0.424, 5.872], [7.821, 7.135, 9.837], [9.308, 1.839, 7.888], [2.462, 4.411, 11.313], [1.914, 10.093, 10.537], [3.841, 3.701, 11.624], [0.666, 5.363, 5.431], [6.073, 1.426, 6.554], [3.725, 6.947, 6.737], [9.153, 5.271, 6.706], [5.13, 4.514, 8.545], [2.231, 4.835, 9.747], [10.209, 3.239, 11.614], [10.303, 4.247, 6.247], [4.221, 5.457, 6.279], [9.891, 3.247, 10.034], [0.835, 0.095, 9.465], [9.84, 0.029, 10.152], [6.324, 4.779, 9.631], [3.804, 10.355, 8.139], [9.785, 1.872, 12.371], [2.442, 7.147, 5.801], [4.506, 8.368, 6.5], [0.769, 9.697, 8.137], [0.193, 8.203, 6.038], [8.516, 10.043, 10.951], [9.206, 9.786, 12.534], [7.91, 7.113, 8.201], [4.909, 0.551, 9.088], [3.445, 7.422, 17.659], [7.689, 4.542, 8.771], [4.422, 1.936, 9.797], [3.37, 6.848, 8.333], [7.298, 0.509, 11.169], [9.045, 6.274, 10.475], [10.216, 0.498, 13.062], [0.854, 6.387, 25.311], [0.845, 2.385, 23.743], [0.853, 4.91, 23.927], [4.351, 1.133, 25.323], [9.816, 9.935, 17.453], [-0.029, 1.089, 21.942], [2.603, 5.236, 25.743], [0.846, 4.528, 21.256], [0.797, 0.05, 20.282], [3.688, 9.191, 15.474], [6.101, 3.796, 24.217], [6.103, -0.015, 25.749], [0.85, 1.13, 25.322], [7.849, 10.164, 23.928], [6.138, 3.626, 22.178], [6.887, 10.088, 19.628], [5.057, 2.089, 17.054], [4.241, 2.894, 14.462], [7.784, 3.103, 21.201], [4.339, 3.063, 21.408], [7.852, 6.386, 25.313], [4.348, 7.634, 23.735], [0.851, 10.165, 23.921], [7.834, 9.329, 17.96], [2.6, 2.427, 25.697], [7.847, 2.386, 23.737], [2.674, 4.04, 22.149], [4.321, 9.845, 21.218], [6.104, 7.676, 25.691], [7.851, 1.135, 25.321], [4.352, 10.161, 23.934], [2.601, 3.795, 24.221], [9.629, 3.53, 22.064], [2.873, 8.755, 21.993], [1.0, 2.434, 20.799], [4.768, 7.798, 20.521], [6.101, 9.048, 24.219], [9.6, 9.051, 24.207], [5.76, 1.003, 18.605], [2.302, 1.44, 19.53], [6.052, 2.263, 20.13], [4.352, 6.381, 25.318], [2.595, 7.679, 25.688], [9.594, 2.431, 25.699], [7.847, 7.636, 23.728], [9.369, 6.698, 19.929], [8.859, 2.613, 19.27], [9.602, 5.241, 25.741], [4.351, 4.91, 23.928], [2.239, 6.022, 20.546], [9.602, 7.682, 25.678], [3.576, 6.784, 21.746], [4.348, 2.382, 23.738], [2.6, 9.047, 24.213], [10.233, 6.183, 21.489], [1.885, 10.31, 18.091], [5.705, 5.639, 18.192], [6.061, 9.598, 22.128], [7.939, 9.554, 21.319], [9.603, -0.013, 25.739], [6.102, 5.235, 25.741], [0.957, 2.505, 18.19], [5.8, 7.284, 15.83], [6.324, 6.336, 19.974], [2.597, -0.016, 25.742], [6.179, 9.528, 12.95], [7.851, 4.914, 23.926], [0.854, 7.636, 23.724], [6.098, 2.427, 25.692], [9.6, 3.798, 24.222], [3.402, 1.218, 21.415], [9.734, 9.62, 22.187], [3.406, 3.148, 19.537], [7.29, 5.896, 16.737], [1.275, 0.213, 12.979], [0.01, 4.831, 19.246], [0.606, 7.675, 18.791], [7.216, 1.728, 14.824], [7.87, 9.647, 15.844], [5.71, 9.513, 17.509], [8.361, 0.968, 15.77], [7.972, 6.579, 12.887], [4.765, 5.3, 20.797], [4.799, 3.482, 15.92], [7.692, 7.527, 20.896], [9.801, 0.618, 14.671], [3.467, 4.404, 16.63], [7.626, 8.41, 13.802], [6.336, 4.559, 15.762], [4.579, 8.34, 16.621], [3.475, 5.388, 18.654], [9.885, 3.343, 18.109], [9.314, 2.534, 16.57], [7.561, 0.916, 17.554], [4.077, 0.168, 19.34], [7.836, 5.018, 20.255], [8.587, 1.158, 21.329], [0.476, 9.448, 18.727], [7.632, 7.256, 18.243], [8.56, 4.832, 17.456], [8.255, 6.762, 15.63]]}, "run_times": ["melt and quench of 2 cells with the learned potential PET-MAD, 64 runs (173 atoms): 2,677 to 6,083 s each on 4 vCPUs (AMD EPYC, Intel Xeon).", "r²SCAN relaxation in VASP, 128 runs (173 atoms): 1,698 to 10,120 s each on 16 vCPUs (AMD EPYC, Intel Xeon).", "HSE06 single point in VASP, 4 runs (173 atoms): 1,449 to 2,208 s each on 16 vCPUs (AMD EPYC, Intel Xeon)."]}